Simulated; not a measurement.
{"formula": "ScGeNbO6", "space_group": "P4_2nm", "property": "relaxed structure and formation energy", "method": {"name": "r²SCAN", "program": "dft", "known_error": "On oxides and halides in our tests, it missed measured formation enthalpies by 0.07 eV per atom and volumes by 1% on average. Its competing phases and elements may have used any of our builds. Put on one zero, their energies agreed within 0.13 meV per atom in nine of ten, but about one magnetic run in fifty ended in another state."}, "notes": ["A learned potential took the relaxation's first steps, and DFT finished it. No distortion of lower symmetry was looked for, except any that an order of spins or orbitals brings, so the crystal may be unstable against one.", "The hull is built from a list of measured and predicted phases of these elements, in the same method. Most of those were relaxed by a learned potential and then loosely by DFT, which in a few left the potential's cell as it was.", "In our tests the cohesive energies of 22 transition metals missed by 0.4 eV per atom on average, and a compound carries its elements' errors in proportion.", "A label such as O1 counts that element's sites, in the structure's order.", "Our list of phases has no other structure of this formula, so none was compared.", "The gap in r²SCAN is typically 20 to 30% too narrow, by our tests."], "structure": {"cell": {"a": 4.654, "c": 9.133}, "sites": [["Sc", "2a", 0, 0, 0], ["Ge", "2a", 0, 0, 0.3301], ["Nb", "2a", 0, 0, 0.6676], ["O", "4c", 0.1835, 0.1835, 0.4888], ["O", "4c", 0.1957, 0.1957, 0.1779], ["O", "4c", 0.2078, 0.2078, 0.8186]], "relaxed_in": "r²SCAN", "before_relaxation": {"source": "a calculated one from the Alexandria database", "space_group": "P4_2nm", "cell": {"a": 4.721, "c": 9.24}, "sites": [["Sc", "2a", 0, 0, 0], ["Ge", "2a", 0, 0, 0.3298], ["Nb", "2a", 0, 0, 0.6677], ["O", "4c", 0.1839, 0.1839, 0.4882], ["O", "4c", 0.1944, 0.1944, 0.1764], ["O", "4c", 0.207, 0.207, 0.8185]]}}, "values": {"formation_energy_eV_per_atom": -2.782, "energy_above_hull_meV_per_atom": 64, "cohesive_energy_eV_per_atom": 6.27, "band_gap_eV": 2.55, "gap_is_direct": true, "least_direct_gap_eV": 2.55, "density_g_per_cm3": 5.15, "volume_Å3_per_atom": 10.99, "magnetic_order": "none", "dimensions_of_bonding": 3, "is_polar": true, "nearest_neighbours_Å": {"Ge–O": 1.89, "Nb–O": 1.94, "Sc–O": 2.07}, "neighbours": {"Sc": "6 O (2 at 2.07, 2 at 2.09 and 2 at 2.15 Å) [ScO₆ octahedron, angles 77 to 102°]", "Ge": "6 O (2 at 1.89, 2 at 1.90 and 2 at 1.93 Å) [GeO₆ octahedron, angles 80 to 97°]", "Nb": "6 O (2 at 1.94, 2 at 2.00 and 2 at 2.03 Å) [NbO₆ octahedron, angles 73 to 99°]", "O1": "1 Ge at 1.89 Å, 1 Nb at 2.03 Å and 1 Sc at 2.09 Å", "O2": "1 Ge at 1.90 Å, 1 Nb at 2.00 Å and 1 Sc at 2.07 Å", "O3": "1 Ge at 1.93 Å, 1 Nb at 1.94 Å and 1 Sc at 2.15 Å"}, "shortest_distances_of_other_pairs_Å": {"Sc–Ge": 3.01, "Sc–Nb": 3.04, "Ge–Nb": 3.08}, "lowest_mixture_of_other_formulas": [{"formula": "ScNbO4", "space_group": "P2/c", "share_of_atoms": 0.667, "formation_energy_eV_per_atom": -3.36, "structure_is_from": "the Materials Project"}, {"formula": "GeO2", "space_group": "P4_2/mnm", "share_of_atoms": 0.333, "formation_energy_eV_per_atom": -1.818, "structure_is_from": "the Materials Project"}], "energy_above_that_mixture_meV_per_atom": 64}, "notes_on_the_results": {"notes": ["Through its 6 O, Sc shares edges with 1 Ge and 1 Nb, and corners with 4 Ge and 4 Nb. Through its 6 O, Ge shares edges with 1 Sc and 1 Nb, and corners with 4 Sc and 4 Nb. Through its 6 O, Nb shares edges with 1 Sc and 1 Ge, and corners with 4 Sc and 4 Ge.", "The formation energy is relative to hcp Sc (ferromagnetic in r²SCAN, unlike the real metal; the moments lower that metal by about 40 meV per Sc atom), diamond Ge, bcc Nb and O₂ molecules.", "No moments survive from a start with parallel spins.", "The band gap is direct, at Γ."]}, "run_times": {"relaxation_and_ground_state": ["The learned potential PET-MAD, first guess at the structure, which DFT may not use (18 atoms): 12 s on 4 vCPUs (Intel Xeon).", "r²SCAN single point, 2 runs (18 atoms): 15 s (75 k-points, spin-polarised) and 16 s (192 k-points) on 4 vCPUs (AMD EPYC).", "r²SCAN relaxation (18 atoms, 75 k-points, 6 steps): 17 s on 4 vCPUs (AMD EPYC).", "r²SCAN single point with band energies (18 atoms, 75 k-points, bands at 58 k-points): 8 s on 16 vCPUs (AMD EPYC).", "r²SCAN single point with band energies (18 atoms, 75 k-points, bands at 3 k-points): 8 s on 4 vCPUs (AMD EPYC).", "Together these used 6.7 vCPU-minutes."]}}